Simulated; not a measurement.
{"formula": "Na4CoO4", "space_group": "P-1", "property": "surface energy and band edges", "of": {"face": "(1 0 -1)", "termination": "Na, with NaO at 0.33 Å beneath it as cut"}, "method": {"name": "r²SCAN+U (U = 2.3 eV on Co) on a slab, with HSE06 for the band edges that are marked so", "program": "dft", "known_error": "Magnets with a gap are untested, and on ten faces of other crystals ionisation energies were on average 0.8 eV too low in r²SCAN and 0.4 eV off in HSE06, and up to 1.7 and 1.1 too low. No slab in those tests had a U."}, "notes": ["The slab was started in the crystal's magnetic order, and no other was tried at the face.", "The moments are sizes, for each element's outermost atoms, however deep those lie. Each is within a sphere whose radius is about 0.4 of its atom's shortest bond, so a change in that bond at the face changes the value by that alone.", "The cut breaks 17.8 Na–O (2.30 to 2.35 Å) bonds per nm², for the two new faces together.", "With a U, the d or f electrons at a face may have several states, and no other was sought.", "The slab is bare and stoichiometric. A learned potential (PET-OMat) chose its cut and starting positions, from which r²SCAN+U relaxed it, with its middle held. A reconstruction may have been missed.", "The remaining notes are on the crystal's structure and ground state.", "In our tests on oxides, the gap in r²SCAN with a U missed measured ones by 0.5 eV on average, and was about as often too wide as too narrow.", "r²SCAN+U can choose the wrong magnetic order, or give one to a crystal that really has none."], "values": {"surface_energy_J_per_m2": 0.57, "ionisation_energy_eV": 4.23, "electron_affinity_eV": 2.29, "ionisation_energy_hse06_eV": 5.06, "electron_affinity_hse06_eV": 1.81, "gap_at_face_eV": 1.95, "tensile_surface_stress_averaged_over_directions_N_per_m": 0.2, "outer_atoms_move_out_from_slab_middle_A": {"Na": -0.41}, "moment_within_spheres_of_topmost_atoms_μB": {"O": 0.43, "Co": 2.98}, "their_moment_within_spheres_in_the_crystal_μB": {"O": 0.36, "Co": 2.99}}, "structure": {"cell": {"a": 5.656, "b": 5.673, "c": 8.595, "alpha": 71.4, "beta": 80.84, "gamma": 68.28}, "sites": [["Na", "2i", 0.2318, 0.4789, 0.0698], ["Na", "2i", 0.2488, 0.2382, 0.4863], ["Na", "2i", 0.244, 0.6002, 0.6802], ["Na", "2i", 0.2582, 0.0516, 0.8971], ["Co", "2i", 0.2199, 0.843, 0.2543], ["O", "2i", 0.0223, 0.1664, 0.1386], ["O", "2i", 0.0265, 0.6337, 0.3041], ["O", "2i", 0.3539, 0.8458, 0.4279], ["O", "2i", 0.4757, 0.7061, 0.1174]], "relaxed_in": "r²SCAN+U (U = 2.3 eV on Co)", "starting_structure": "a calculated one from the Open Quantum Materials Database", "slab": {"atoms": 180, "thickness_A": 21.6, "surface_cell": {"a": 9.93, "b": 11.35, "gamma": 85.2}}}, "ground_state": {"method": "r²SCAN+U", "program": "dft", "energy_above_hull_meV_per_atom": 0, "magnetic_order": "antiferromagnetic"}, "notes_on_the_results": {"notes": ["Another cut of this face gives 0.55 J/m²."]}, "run_times": {"this_property": ["The learned potential PET-OMat, first guess at the structure, which DFT may not use (36 atoms): 8 s on 4 vCPUs (Intel Xeon).", "The learned potential PET-OMat, screening and relaxations of candidate slabs, 6 runs: from 10 s (at most 96 atoms) to 9.3 min (at most 200 atoms, 12 faces) on 16 vCPUs, summing to 20 min.", "r²SCAN+U relaxation in a fixed cell, 8 runs (4 k-points, spin-polarised, cell with vacuum): from 67 s (108 atoms, 4 steps) to 4.8 min (180 atoms, 5 steps) on 16 vCPUs (AMD EPYC), summing to 22 min.", "r²SCAN+U single point, 15 runs (spin-polarised): from 20 s (36 atoms, 24 k-points) to 4.8 min (180 atoms, 6 k-points, cell with vacuum) on 16 vCPUs (AMD EPYC), summing to 27 min.", "r²SCAN+U single point with band energies, 5 runs (spin-polarised): from 16 s (36 atoms, 20 k-points, bands at 1 k-point) to 8.3 min (180 atoms, 6 k-points, bands at 14 k-points, cell with vacuum) on 16 vCPUs (AMD EPYC), summing to 28 min.", "HSE06 single point with band energies (36 atoms, 20 k-points, bands at 2 k-points, spin-polarised): 56 s on 32 vCPUs (AMD EPYC).", "HSE06 single point, 4 runs (108 atoms, 4 k-points, spin-polarised, cell with vacuum): 9.7 to 12 min each on 16 vCPUs (AMD EPYC), summing to 42 min.", "Together these used 38 vCPU-hours.", "These runs were for 4 cuts of its faces together."]}}